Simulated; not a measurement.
{"material": "amorphous Si₇₀Zn₃₀ oxide", "nominal_atomic_percent": {"O": 62.96, "Si": 25.93, "Zn": 11.11}, "how_its_cells_were_made": "The learned potential PET-MAD-S 1.6 cooled 6 melts of about 100 atoms (starting temperature 3900 to 4500 K) at 85 to 99 K/ps, with its pressure corrected to DFT's, to 45% of their starting temperature, and then to 300 K in a few ps. VASP, in r²SCAN+rVV10 without spin, then relaxed each glass's atoms and volume at 0 K. Springs kept the hot anions from pairing. So fast a quench leaves more disorder than a real glass has, and the composition may really crystallise or unmix.", "cell": "Number 6 of 6. One cell's values scatter about the glass's.", "atoms_in_the_cell": {"O": 64, "Si": 26, "Zn": 12}, "structure": {"method": "A learned potential's quench, last relaxed in r²SCAN+rVV10 by our DFT code.", "cubic_cell_side_angstrom": 11.328, "positions_angstrom": {"O": [[10.13, 1.41, 1.61], [0.81, 4.47, 2.05], [2.21, 11.01, 9.68], [7.75, 0.95, 0.43], [2.56, 3.68, 3.88], [0.31, 2.57, 9.06], [3.19, 10.37, 6.28], [5.73, 11.25, 5.94], [7.32, 11.08, 9.4], [8.66, 6.19, 7.94], [5.17, 3.55, 3.58], [2.36, 8.49, 8.87], [8.26, 6.01, 5.28], [1.08, 5.89, 5.39], [3.61, 1.89, 10.48], [2.62, 1.77, 8.07], [7.55, 4.2, 1.26], [7.64, 4.05, 6.71], [4.67, 8.13, 2.34], [8.2, 10.67, 3.74], [0.33, 1.46, 6.65], [0.95, 10.69, 4.78], [6.19, 6.61, 0.92], [0.87, 1.88, 3.07], [9.79, 6.09, 2.01], [10.61, 8.3, 0.79], [0.08, 3.66, 4.6], [9.7, 8.55, 3.24], [3.14, 7.04, 4.2], [0.13, 9.51, 9.95], [7.02, 7.9, 9.02], [3.12, 6.93, 6.8], [6.25, 6.93, 6.69], [7.59, 8.46, 4.89], [9.96, 3.42, 10.96], [4.69, 0.17, 8.94], [1.28, 1.75, 0.51], [3.7, 5.36, 2.23], [1.4, 8.43, 5.61], [3.51, 2.82, 1.57], [0.68, 7.6, 2.79], [10.26, 4.82, 6.55], [0.68, 10.83, 1.87], [9.1, 10.1, 11.09], [2.52, 6.57, 0.18], [7.82, 1.39, 6.76], [5.64, 9.12, 0.14], [1.36, 3.83, 6.98], [7.82, 1.94, 3.49], [5.84, 6.63, 4.16], [0.16, 5.72, 10.57], [7.93, 5.79, 10.44], [9.67, 1.0, 9.89], [9.49, 7.85, 9.78], [5.28, 9.22, 7.46], [2.31, 4.06, 10.85], [9.06, 3.08, 8.52], [0.9, 10.16, 7.51], [2.29, 5.83, 9.0], [4.61, 7.08, 8.85], [4.8, 8.96, 4.83], [5.54, 4.6, 10.92], [7.28, 8.64, 2.24], [6.41, 2.51, 8.57]], "Si": [[8.72, 5.25, 6.64], [2.59, 2.66, 0.26], [0.37, 4.55, 5.93], [10.12, 2.54, 9.62], [10.17, 8.94, 10.74], [1.62, 9.97, 6.07], [2.18, 7.04, 5.51], [6.99, 7.0, 5.25], [1.38, 9.78, 9.01], [1.13, 2.37, 7.67], [3.82, 3.86, 2.84], [4.61, 7.66, 3.88], [7.75, 2.74, 7.65], [1.71, 5.56, 10.49], [5.99, 8.21, 1.37], [5.8, 7.77, 7.98], [8.44, 0.14, 10.51], [10.47, 7.51, 2.19], [8.3, 6.92, 9.31], [1.06, 3.53, 3.31], [3.25, 0.82, 9.22], [8.19, 9.09, 3.52], [0.37, 1.04, 1.68], [3.04, 7.1, 8.41], [4.76, 9.98, 6.09], [6.9, 5.28, 0.24]], "Zn": [[5.71, 10.3, 10.12], [0.51, 1.22, 4.86], [8.5, 0.55, 2.3], [8.71, 2.64, 0.82], [6.34, 0.49, 7.79], [0.7, 9.53, 3.2], [10.57, 4.96, 0.71], [6.86, 3.41, 2.96], [4.24, 5.83, 0.44], [1.92, 6.26, 2.1], [5.29, 3.0, 9.95], [7.3, 0.81, 4.95]]}}, "density": {"method": "The volume that VASP's r²SCAN+rVV10 gave after the learned potential's quench.", "known_error": "It was 4% from the measured density (root mean square) in 45 oxide glasses and dense films.", "g_per_cm3": 2.9}, "thermal_conductivity": {"method": "Calculated by the harmonic theory of Allen and Feldman, in r²SCAN+rVV10 without spin, by our plane-wave PAW DFT code. That relaxed the cell's atoms again at its volume, to 0.003 eV/Å, and found its force constants by perturbation theory, at 500 eV and Γ. They were interpolated to 4×4×4 wavevectors, with the long-ranged forces of the Born charges. A mode's diffusivity sums its couplings to the others by the heat flux, and we gave that sum's delta function a Gaussian's standard deviation of 1.3 meV, which is four spacings of the lower half of the modes. The modes have Bose–Einstein statistics, and the structure is frozen at every temperature. Anharmonicity, the long free paths of sound waves, any electrons' heat and a film's interfaces are left out.", "known_error": "It usually reads low, and it failed its check on films. For about 55 bulk oxide glasses at room temperature, it gave a median 0.8 of the measured value, and 0.65 to 1.1 for eight in ten. About a quarter of those were measured as diffusivities, which we multiplied by our own heat capacities. For 19 oxide and nitride films the median was 0.8 too, but that range was 0.5 to 1.6, and it predicted the changes between one laboratory's films no better than assuming none. In–Zn and In–Ga–Zn oxides read 0.45 to 0.75, and no oxide of Hf or Zr could be checked. Other temperatures are nearly unchecked, and the cold values can be much lower still, as Si₃N₄'s was at 100 K.", "at_300_k_w_per_m_k": 0.757, "along_x_y_and_z_at_300_k_w_per_m_k": [0.759, 0.741, 0.772], "by_temperature_w_per_m_k": {"100 K": 0.416, "150 K": 0.553, "200 K": 0.645, "250 K": 0.709, "300 K": 0.757, "400 K": 0.823, "500 K": 0.864, "600 K": 0.891}}, "dielectric_response": {"method": "Perturbation theory in r²SCAN+rVV10 by our DFT code, on a shifted 2×2×2 mesh, with the ions' part from the harmonic modes at Γ. One soft mode can dominate that part in a cell.", "known_error": "These weren't themselves checked against measurements. In 356 oxide cells both constants were a median 2% above those of a method in VASP, whose static constant erred by about 25% against measured oxides. That one was 1.6 to 1.8 times too high for five of nine films with much La or Zr, and only 0.4 to 0.6 of the four highest measured constants, those of Nb₂O₅, SrTa₂O₆, LaLuO₃ and a bismuth borate.", "electronic_dielectric_constant": 2.44, "static_dielectric_constant": 5.23, "mean_born_charges_e": {"O": -1.69, "Si": 3.25, "Zn": 1.97}}, "run_times": ["r²SCAN+rVV10 relaxation, perturbation theory with a field and Allen–Feldman sums in our DFT code (102 atoms): 490 s on 16 vCPUs (AMD EPYC)."]}